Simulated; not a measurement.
{"formula": "La4ScIn3", "space_group": "I4/mmm", "property": "magnetic ground state among collinear orders", "method": {"name": "r²SCAN", "program": "dft", "known_error": "On metals with no moment on V to Ni or in an f shell in our tests, it told rightly whether a magnet has a net moment or is an antiferromagnet in 4 of 7, gave moments to 7 of 18 that have no magnetic order, and made weak magnets' moments several times too large. Its competing phases and elements may have used any of our builds. Put on one zero, their energies agreed within 0.13 meV per atom in nine of ten, but about one magnetic run in fifty ended in another state."}, "notes": ["The moments are spins alone, and a site's is that within a sphere whose radius is about 0.4 of its atom's shortest bond.", "A label such as In1 counts that element's sites, in the structure's order.", "r²SCAN can give a metal moments that are too large, or that the real one lacks, and can choose the wrong order."], "caution": "Some of these results are doubtful; see the notes after them.", "structure": {"cell": {"a": 5.028, "c": 19.251}, "sites": [["La", "8g", 0, 0.5, 0.1279], ["Sc", "2a", 0, 0, 0], ["In", "2b", 0, 0, 0.5], ["In", "4e", 0, 0, 0.2506]], "relaxed_in": "r²SCAN", "starting_structure": "a calculated one from the Alexandria database"}, "values": {"magnetic_order": "antiferromagnetic", "kind_of_order_is_decided_in_this_method": true, "net_moment_μB_per_formula_unit": 0.0, "site_moments_μB": {"La": [0.21, -0.21], "Sc": [0.63, -0.63], "In1": [0.05, -0.05]}, "list_of_orders": [{"order": "the ground state's order (spins opposed in all of the La–La pairs at 4.70 Å)", "energy_meV_per_magnetic_atom": -10.8}, {"order": "parallel spins", "energy_meV_per_magnetic_atom": 0}, {"order": "no moments", "energy_meV_per_magnetic_atom": 18.3}]}, "ground_state": {"method": "r²SCAN", "program": "dft", "energy_above_hull_meV_per_atom": 95}, "notes_on_the_results": {"notes": ["By their coarse meshes of k-points, the list's energies can be several meV off.", "Spins are parallel out to 10.06 Å, and opposed in all of the Sc–Sc pairs at 10.26 Å and in none at 11.24 Å. The spins form alternating (001) layers, 9.6 Å apart.", "This is the lowest state found from 16 collinear starts. The list's distances and energies, per Sc, are from rougher runs with fewer k-points, on the structure relaxed from parallel spins. With the full k-points, and relaxed only where that promised a gain, this state lies 11.6 meV per Sc below parallel spins. Relaxing this order promised next to no gain, so its structure is the one to which the parallel start relaxed."]}}